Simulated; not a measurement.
{"formula": "Y3Zr2NbN6", "space_group": "C2/m", "property": "optical response and colour of a metal", "method": {"name": "r²SCAN", "program": "dft", "known_error": "In our tests on 21 metals, its reflectance near 633 nm missed the measured one by 4 percentage points in the median, but by 19 to 28 in copper, TiN and AuAl₂, and in an earlier test by 38 in VN."}, "notes": ["The spectrum is that of independent particles, without local fields or spin–orbit coupling. The free electrons' damping isn't calculated, but taken as 0.1 eV. The transitions between bands are smeared by 0.1 eV, and their lifetimes, which would smooth peaks and dips, are left out.", "A reflectance is a flat surface's at normal incidence, and the colour is that of its mirror reflection in daylight. They and ε are means over polarisations. The film is free-standing and has that mean ε, and the sunlight is AM1.5G. The sphere is far smaller than the wavelength, and a value for a range is a mean over photon energy. The dip is the lowest clear local minimum from 390 to 750 nm, and its place is only rough.", "The lowest plasmon is taken as the first energy at which ε₁ rises through zero with an ε₂ under 2, or under 5 if that zero is sharp. The strongest peak of energy loss can lie far higher. Over 8 eV ε₁ often grazes zero, so the plasmon can be many eV wide, and another zero could have counted. Its energy hasn't been tested against measurement."], "values": {"unscreened_plasma_energy_of_free_electrons_eV": 4.81, "least_unscreened_plasma_energy_over_polarisations_eV": 4.38, "polarisation_of_plasmon_and_onset": "in the direction in which the crystal conducts best", "lowest_plasmon_eV": 14.11, "interband_onset_eV": null, "reflectance_percent": {"450 nm": 17, "550 nm": 59, "633 nm": 74, "650 nm": 75}, "permittivity_at_633_nm": {"ε1": -7.2, "ε2": 3.8}, "dip_in_reflectance": {"wavelength_nm": 400, "reflectance_percent": 13}, "interband_ε2": {"0.5 eV": 31, "0.75 eV": 35, "1 eV": 36, "1.25 eV": 19, "1.5 eV": 10, "2 eV": 3.3, "3 eV": 2.4, "5 eV": 4.1}, "plasmonic_quality_−ε1/ε2_at_633_nm": 1.9, "colour_CIELAB": {"L*": 80, "a*": 5, "b*": 51, "C*": 52}, "sunlight_absorbed_by_an_opaque_piece_percent": 37, "daylight_through_a_10_nm_film_percent": 72, "width_of_hyperbolic_range_eV": 0.0, "absorption_of_a_small_sphere_in_water_um2_per_um3": {"400 to 700 nm": 42, "700 to 1350 nm": 5.0}, "mean_interband_ε2_from_800_to_2500_nm": 26}, "structure": {"cell": {"a": 5.714, "b": 9.898, "c": 5.782, "beta": 109.23}, "sites": [["Y", "2a", 0, 0, 0], ["Y", "4g", 0, 0.3342, 0], ["Zr", "4h", 0, 0.167, 0.5], ["Nb", "2d", 0, 0.5, 0.5], ["N", "4i", 0.2429, 0, 0.7318], ["N", "8j", 0.2435, 0.333, 0.73]], "relaxed_in": "r²SCAN", "starting_structure": "a calculated one from the Alexandria database"}, "ground_state": {"method": "r²SCAN", "program": "dft", "energy_above_hull_meV_per_atom": 40, "magnetic_order": "none"}, "notes_on_the_results": {"notes": ["The free electrons' plasma energy is 4.81 eV (5.1 at 54° from a, 4.9 along b and 4.4 at 35° from c). The plasmon is given for light polarised in the direction in which the crystal conducts best. That polarisation's ε₁ first rises through zero at 2.59 eV, but with an ε₂ of 2.7 that is too damped to count as a plasmon. With such a loss a zero counts only if its width is under a fifth of its energy, and this one's width is 1.16 eV. The lowest zero that is sharp, or has little loss, is the plasmon at 14.11 eV.", "For light polarised in the direction in which the crystal conducts best, the ε₂ of the transitions between bands is already over 1 at 0.3 eV, the lowest energy that is looked at, so no onset is given. A clear window, in which it stays under 1 just above the plasmon, is looked for only where the plasmon lies under 5 eV.", "At 633 nm, depending on the polarisation, the reflectance runs from 70 to 76%, a contrast of 6 points.", "Between 0.5 and 5 eV, a small sphere of it in water absorbs with its most prominent peak at 2.25 eV, where its cross-section for each volume is 98 μm² per μm³ and ε is −3.1 + 2.1i for the polarisation that absorbs most. The sphere's plasmon needs ε₁ near −3.5 and a small ε₂.", "From 2.50 eV to 2.65 eV, ε₁ is negative for one polarisation and positive for another, and that is the widest of several such stretches. But to count as hyperbolic it has to be larger in size than ε₂ in both, and no such range is 0.05 eV wide. Within that stretch it comes nearest at 2.55 eV, where ε is −0.50 + 2.8i perpendicular to the ab plane and 0.44 + 2.3i along a."]}, "run_times": {"this_property": ["r²SCAN single point with independent-particle optics (12 atoms, 448 k-points, 131 bands, k·p interpolation between the k-points): 59 s on 16 vCPUs (AMD EPYC)."]}}